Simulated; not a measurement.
{"formula": "Ba3Pt2ZrO9", "space_group": "P6_3/mmc", "property": "shifts of the vibrations at Γ with pressure", "method": {"name": "harmonic modes at Γ, from force constants by perturbation theory in r²SCAN, in cells with 2% less and more volume, with the shape and atoms relaxed", "program": "The DFT code, with our own scripts for the modes and their slopes", "known_error": "In our tests on 14 insulators without moments, half of 62 measured slopes, all under 10 cm⁻¹ per GPa, were met within 0.4, and nine in ten within 1.1."}, "notes": ["A Grüneisen parameter is −d ln ν/d ln V, and a slope is that times the frequency over the bulk modulus, both at zero pressure and 0 K.", "Under 50 cm⁻¹ neither a Grüneisen parameter nor a slope counts as a value, since a small error in the forces can change them much.", "In our tests, two codes' Grüneisen parameters differed by up to 0.15 for lines above 170 cm⁻¹, and mostly by up to 0.4 for those from 90 to 150, and none under 90 was compared. For a line near 90 cm⁻¹ that pressure softens fast, they were −5.9 and −4.4.", "Polar modes are taken at their transverse frequencies.", "The values leave out spin–orbit coupling.", "The remaining notes are on the crystal's structure and ground state.", "In our tests on compounds of Rh, Ir, Pd, Pt or Au with oxygen or a halogen, the gap in r²SCAN was typically 30 to 50% narrower than HSE06's, which may itself be too wide.", "With spin–orbit coupling a gap in r²SCAN is usually too narrow, so it needn't be nearer the real one than the gap without."], "caution": "The crystal's structure or ground state is in some doubt; see the notes after the results.", "structure": {"cell": {"a": 5.809, "c": 14.701}, "sites": [["Ba", "2b", 0, 0, 0.25], ["Ba", "4f", "1/3", "2/3", 0.0907], ["Pt", "4f", "1/3", "2/3", 0.6575], ["Zr", "2a", 0, 0, 0], ["O", "6h", 0.516, 0.032, 0.25], ["O", "12k", 0.1686, 0.3372, 0.5805]], "relaxed_in": "r²SCAN", "starting_structure": "a guess, made by putting other elements into another crystal's structure, and relaxing or resizing it with learned potentials"}, "values": {"highest_mode_slope_cm-1_per_GPa": 8.7, "highest_mode_gruneisen_parameter": 1.48, "least_gruneisen_parameter_of_modes_from_50_cm-1": -0.3, "modes": [{"frequency_cm-1": 46, "symmetry": "E2u", "allowed_in": "neither Raman nor infrared", "gruneisen_parameter": null, "slope_cm-1_per_GPa": null, "kinetic_energy_and_motion": "Ba 38%, Pt 28%, O 20%"}, {"frequency_cm-1": 59, "symmetry": "E1g", "allowed_in": "Raman", "gruneisen_parameter": -0.3, "slope_cm-1_per_GPa": -0.1, "kinetic_energy_and_motion": "O 54%, Pt 29%, Ba 17%"}, {"frequency_cm-1": 67, "symmetry": "E2g", "allowed_in": "Raman", "gruneisen_parameter": 1.1, "slope_cm-1_per_GPa": 0.6, "kinetic_energy_and_motion": "Ba 66%, Pt 23%"}, {"frequency_cm-1": 71, "symmetry": "A2u", "allowed_in": "infrared", "gruneisen_parameter": 3.6, "slope_cm-1_per_GPa": 1.9, "kinetic_energy_and_motion": "Ba 68%, Pt 20%"}, {"frequency_cm-1": 76, "symmetry": "B2u", "allowed_in": "neither Raman nor infrared", "gruneisen_parameter": 3.1, "slope_cm-1_per_GPa": 1.7, "kinetic_energy_and_motion": "Ba 98%"}, {"frequency_cm-1": 79, "symmetry": "B1g", "allowed_in": "neither Raman nor infrared", "gruneisen_parameter": 2.4, "slope_cm-1_per_GPa": 1.4, "kinetic_energy_and_motion": "Ba 99%"}, {"frequency_cm-1": 83, "symmetry": "A1g", "allowed_in": "Raman", "gruneisen_parameter": 2.7, "slope_cm-1_per_GPa": 1.6, "kinetic_energy_and_motion": "Ba 99%"}, {"frequency_cm-1": 86, "symmetry": "A2u", "allowed_in": "infrared", "gruneisen_parameter": 3.0, "slope_cm-1_per_GPa": 1.9, "kinetic_energy_and_motion": "Ba 87%"}, {"frequency_cm-1": 95, "symmetry": "A2g", "allowed_in": "neither Raman nor infrared", "gruneisen_parameter": 2.7, "slope_cm-1_per_GPa": 1.9, "kinetic_energy_and_motion": "O 100%"}, {"frequency_cm-1": 97, "symmetry": "E1u", "allowed_in": "infrared", "gruneisen_parameter": 2.6, "slope_cm-1_per_GPa": 1.8, "kinetic_energy_and_motion": "Ba 94%"}, {"frequency_cm-1": 101, "symmetry": "B1g", "allowed_in": "neither Raman nor infrared", "gruneisen_parameter": 2.0, "slope_cm-1_per_GPa": 1.5, "kinetic_energy_and_motion": "Ba 98%"}, {"frequency_cm-1": 102, "symmetry": "E2g", "allowed_in": "Raman", "gruneisen_parameter": 1.8, "slope_cm-1_per_GPa": 1.3, "kinetic_energy_and_motion": "Ba 78%, O 19%"}, {"frequency_cm-1": 110, "symmetry": "E1g", "allowed_in": "Raman", "gruneisen_parameter": 2.8, "slope_cm-1_per_GPa": 2.2, "kinetic_energy_and_motion": "Ba 83%"}, {"frequency_cm-1": 110, "symmetry": "E1u", "allowed_in": "infrared", "gruneisen_parameter": 3.4, "slope_cm-1_per_GPa": 2.7, "kinetic_energy_and_motion": "Ba 62%, Pt 27%"}, {"frequency_cm-1": 110, "symmetry": "E2u", "allowed_in": "neither Raman nor infrared", "gruneisen_parameter": 2.9, "slope_cm-1_per_GPa": 2.3, "kinetic_energy_and_motion": "Ba 60%, Pt 22%, O 16%"}, {"frequency_cm-1": 120, "symmetry": "E2g", "allowed_in": "Raman", "gruneisen_parameter": 2.5, "slope_cm-1_per_GPa": 2.2, "kinetic_energy_and_motion": "Ba 46%, O 33%, Pt 21%"}, {"frequency_cm-1": 131, "symmetry": "B1g", "allowed_in": "neither Raman nor infrared", "gruneisen_parameter": 1.5, "slope_cm-1_per_GPa": 1.4, "kinetic_energy_and_motion": "Pt 86%"}, {"frequency_cm-1": 144, "symmetry": "E2g", "allowed_in": "Raman", "gruneisen_parameter": 0.8, "slope_cm-1_per_GPa": 0.9, "kinetic_energy_and_motion": "O 56%, Pt 35%"}, {"frequency_cm-1": 164, "symmetry": "B2g", "allowed_in": "neither Raman nor infrared", "gruneisen_parameter": 1.2, "slope_cm-1_per_GPa": 1.4, "kinetic_energy_and_motion": "O 100%"}, {"frequency_cm-1": 165, "symmetry": "B2u", "allowed_in": "neither Raman nor infrared", "gruneisen_parameter": 1.2, "slope_cm-1_per_GPa": 1.5, "kinetic_energy_and_motion": "Zr 48%, Pt 27%, O 24%"}, {"frequency_cm-1": 173, "symmetry": "B1u", "allowed_in": "neither Raman nor infrared", "gruneisen_parameter": 1.35, "slope_cm-1_per_GPa": 1.7, "kinetic_energy_and_motion": "O 100%"}, {"frequency_cm-1": 201, "symmetry": "E1u", "allowed_in": "infrared", "gruneisen_parameter": 1.4, "slope_cm-1_per_GPa": 2.0, "kinetic_energy_and_motion": "O 60%, Zr 26%"}, {"frequency_cm-1": 222, "symmetry": "E1g", "allowed_in": "Raman", "gruneisen_parameter": 0.39, "slope_cm-1_per_GPa": 0.6, "kinetic_energy_and_motion": "Pt 56%, O 44%"}, {"frequency_cm-1": 234, "symmetry": "A1u", "allowed_in": "neither Raman nor infrared", "gruneisen_parameter": 0.88, "slope_cm-1_per_GPa": 1.5, "kinetic_energy_and_motion": "O 100%"}, {"frequency_cm-1": 239, "symmetry": "A2u", "allowed_in": "infrared", "gruneisen_parameter": 1.58, "slope_cm-1_per_GPa": 2.7, "kinetic_energy_and_motion": "Zr 64%, O 18%, Pt 16%"}, {"frequency_cm-1": 247, "symmetry": "E2u", "allowed_in": "neither Raman nor infrared", "gruneisen_parameter": 1.4, "slope_cm-1_per_GPa": 2.5, "kinetic_energy_and_motion": "Zr 60%, Pt 30%"}, {"frequency_cm-1": 248, "symmetry": "E2u", "allowed_in": "neither Raman nor infrared", "gruneisen_parameter": 0.51, "slope_cm-1_per_GPa": 0.9, "kinetic_energy_and_motion": "O 89%"}, {"frequency_cm-1": 251, "symmetry": "E1u", "allowed_in": "infrared", "gruneisen_parameter": 0.81, "slope_cm-1_per_GPa": 1.5, "kinetic_energy_and_motion": "O 74%, Zr 23%"}, {"frequency_cm-1": 254, "symmetry": "A1g", "allowed_in": "Raman", "gruneisen_parameter": 0.66, "slope_cm-1_per_GPa": 1.2, "kinetic_energy_and_motion": "Pt 81%, O 19%"}, {"frequency_cm-1": 283, "symmetry": "E1u", "allowed_in": "infrared", "gruneisen_parameter": 0.52, "slope_cm-1_per_GPa": 1.1, "kinetic_energy_and_motion": "O 63%, Zr 36%"}, {"frequency_cm-1": 291, "symmetry": "E2u", "allowed_in": "neither Raman nor infrared", "gruneisen_parameter": 0.61, "slope_cm-1_per_GPa": 1.3, "kinetic_energy_and_motion": "O 77%"}, {"frequency_cm-1": 296, "symmetry": "A2g", "allowed_in": "neither Raman nor infrared", "gruneisen_parameter": 1.24, "slope_cm-1_per_GPa": 2.7, "kinetic_energy_and_motion": "O 100%"}, {"frequency_cm-1": 299, "symmetry": "B2u", "allowed_in": "neither Raman nor infrared", "gruneisen_parameter": 0.94, "slope_cm-1_per_GPa": 2.0, "kinetic_energy_and_motion": "Pt 65%, Zr 31%"}, {"frequency_cm-1": 307, "symmetry": "B1u", "allowed_in": "neither Raman nor infrared", "gruneisen_parameter": 1.15, "slope_cm-1_per_GPa": 2.6, "kinetic_energy_and_motion": "O 100%"}, {"frequency_cm-1": 312, "symmetry": "A2u", "allowed_in": "infrared", "gruneisen_parameter": 0.24, "slope_cm-1_per_GPa": 0.6, "kinetic_energy_and_motion": "O 75%, Zr 19%"}, {"frequency_cm-1": 324, "symmetry": "E2g", "allowed_in": "Raman", "gruneisen_parameter": 0.57, "slope_cm-1_per_GPa": 1.4, "kinetic_energy_and_motion": "O 99%"}, {"frequency_cm-1": 335, "symmetry": "E1g", "allowed_in": "Raman", "gruneisen_parameter": 0.69, "slope_cm-1_per_GPa": 1.7, "kinetic_energy_and_motion": "O 99%"}, {"frequency_cm-1": 336, "symmetry": "B1g", "allowed_in": "neither Raman nor infrared", "gruneisen_parameter": 0.44, "slope_cm-1_per_GPa": 1.1, "kinetic_energy_and_motion": "O 98%"}, {"frequency_cm-1": 364, "symmetry": "A1g", "allowed_in": "Raman", "gruneisen_parameter": 0.51, "slope_cm-1_per_GPa": 1.3, "kinetic_energy_and_motion": "O 85%"}, {"frequency_cm-1": 367, "symmetry": "E1u", "allowed_in": "infrared", "gruneisen_parameter": 0.49, "slope_cm-1_per_GPa": 1.3, "kinetic_energy_and_motion": "O 90%"}, {"frequency_cm-1": 368, "symmetry": "B2u", "allowed_in": "neither Raman nor infrared", "gruneisen_parameter": 0.38, "slope_cm-1_per_GPa": 1.0, "kinetic_energy_and_motion": "O 82%, Zr 16%"}, {"frequency_cm-1": 368, "symmetry": "E2g", "allowed_in": "Raman", "gruneisen_parameter": 0.53, "slope_cm-1_per_GPa": 1.4, "kinetic_energy_and_motion": "O 92%"}, {"frequency_cm-1": 451, "symmetry": "E2u", "allowed_in": "neither Raman nor infrared", "gruneisen_parameter": 0.89, "slope_cm-1_per_GPa": 2.9, "kinetic_energy_and_motion": "O 93%; stretches Pt–O"}, {"frequency_cm-1": 456, "symmetry": "E1g", "allowed_in": "Raman", "gruneisen_parameter": 0.86, "slope_cm-1_per_GPa": 2.8, "kinetic_energy_and_motion": "O 94%; stretches Pt–O"}, {"frequency_cm-1": 488, "symmetry": "A2u", "allowed_in": "infrared", "gruneisen_parameter": 1.05, "slope_cm-1_per_GPa": 3.7, "kinetic_energy_and_motion": "O 85%; stretches Pt–O"}, {"frequency_cm-1": 530, "symmetry": "E1u", "allowed_in": "infrared", "gruneisen_parameter": 0.66, "slope_cm-1_per_GPa": 2.6, "kinetic_energy_and_motion": "O 90%; stretches Pt–O"}, {"frequency_cm-1": 538, "symmetry": "E2g", "allowed_in": "Raman", "gruneisen_parameter": 0.55, "slope_cm-1_per_GPa": 2.1, "kinetic_energy_and_motion": "O 92%; stretches Pt–O"}, {"frequency_cm-1": 538, "symmetry": "B1g", "allowed_in": "neither Raman nor infrared", "gruneisen_parameter": 0.84, "slope_cm-1_per_GPa": 3.3, "kinetic_energy_and_motion": "O 90%; stretches Pt–O"}, {"frequency_cm-1": 589, "symmetry": "B2u", "allowed_in": "neither Raman nor infrared", "gruneisen_parameter": 0.43, "slope_cm-1_per_GPa": 1.8, "kinetic_energy_and_motion": "O 96%; stretches Pt–O"}, {"frequency_cm-1": 592, "symmetry": "A1g", "allowed_in": "Raman", "gruneisen_parameter": 0.41, "slope_cm-1_per_GPa": 1.8, "kinetic_energy_and_motion": "O 97%; stretches Pt–O"}, {"frequency_cm-1": 651, "symmetry": "E2u", "allowed_in": "neither Raman nor infrared", "gruneisen_parameter": 2.14, "slope_cm-1_per_GPa": 10.1, "kinetic_energy_and_motion": "O 97%; stretches Pt–O and Zr–O"}, {"frequency_cm-1": 665, "symmetry": "A2u", "allowed_in": "infrared", "gruneisen_parameter": 1.99, "slope_cm-1_per_GPa": 9.6, "kinetic_energy_and_motion": "O 97%; stretches Zr–O and Pt–O"}, {"frequency_cm-1": 671, "symmetry": "E1u", "allowed_in": "infrared", "gruneisen_parameter": 1.96, "slope_cm-1_per_GPa": 9.6, "kinetic_energy_and_motion": "O 97%; stretches Pt–O and Zr–O"}, {"frequency_cm-1": 675, "symmetry": "E1g", "allowed_in": "Raman", "gruneisen_parameter": 2.08, "slope_cm-1_per_GPa": 10.2, "kinetic_energy_and_motion": "O 98%; stretches Pt–O and Zr–O"}, {"frequency_cm-1": 691, "symmetry": "E2g", "allowed_in": "Raman", "gruneisen_parameter": 1.96, "slope_cm-1_per_GPa": 9.8, "kinetic_energy_and_motion": "O 98%; stretches Pt–O and Zr–O"}, {"frequency_cm-1": 765, "symmetry": "B2u", "allowed_in": "neither Raman nor infrared", "gruneisen_parameter": 1.62, "slope_cm-1_per_GPa": 9.0, "kinetic_energy_and_motion": "O 93%; stretches Zr–O and Pt–O"}, {"frequency_cm-1": 808, "symmetry": "B1g", "allowed_in": "neither Raman nor infrared", "gruneisen_parameter": 1.49, "slope_cm-1_per_GPa": 8.7, "kinetic_energy_and_motion": "O 98%; stretches Pt–O and Zr–O"}, {"frequency_cm-1": 810, "symmetry": "A1g", "allowed_in": "Raman", "gruneisen_parameter": 1.48, "slope_cm-1_per_GPa": 8.7, "kinetic_energy_and_motion": "O 98%; stretches Pt–O and Zr–O"}], "bulk_modulus_GPa": 138, "percent_change_of_axes_for_1_percent_of_volume": {"a": 0.36, "c": 0.28}}, "ground_state": {"method": "r²SCAN", "program": "dft", "energy_above_hull_meV_per_atom": 0, "magnetic_order": "none"}, "notes_on_the_results": {"notes": ["A separate calculation of its harmonic spectrum, by frozen waves, found no imaginary mode at its own wavevectors.", "The remaining notes are on the crystal's structure and ground state.", "The ground state's band edges weren't searched for again with spin–orbit coupling, so its gap with that may be too wide."]}, "run_times": {"this_property": ["r²SCAN relaxation in a fixed cell, 5 runs (30 atoms, 147 k-points): from 15 s (1 step) to 28 s (4 steps) on 16 vCPUs (AMD EPYC), summing to 1.8 min.", "r²SCAN DFPT Γ-point phonons with their ground state, 3 runs (30 atoms, 50 k-points): 78 s to 1.9 min each on 16 vCPUs (Intel Xeon), summing to 4.6 min.", "Together these used 1.7 vCPU-hours."]}}